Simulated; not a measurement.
{"formula": "ZrNi4Ru", "space_group": "F-43m", "property": "Bader charges", "method": {"name": "r²SCAN, with Bader's analysis of the density", "program": "our DFT code", "known_error": "In our tests on over 100 crystals, our DFT code's and VASP's mean charges of an element differed by 0.01 e in the median, and by about 0.3 e at most, in perchlorates, where our DFT code's match a calculation with all the electrons."}, "notes": ["A Bader charge is not an oxidation state: in a salt it's usually smaller, and in an alloy it also counts how the atoms share the space.", "Our own script averages the atoms' charges, and gives any maximum of the density on a bond between two like atoms of a non-metal or metalloid to those atoms.", "Electrons between the atoms, as in an electride, count as an atom's unless the density has a maximum there.", "The remaining notes are on the crystal's structure and ground state.", "r²SCAN can give a metal moments that are too large, or that the real one lacks, and can choose the wrong order."], "caution": "The crystal's structure or ground state is in some doubt; see the notes after the results.", "values": {"mean_charges_e": {"Zr": 1.7, "Ni": -0.31, "Ru": -0.46}, "mean_basin_volumes_Å3": {"Zr": 12.3, "Ni": 11.6, "Ru": 17.2}}, "structure": {"cell": {"a": 6.721}, "sites": [["Zr", "4a", 0, 0, 0], ["Ni", "16e", 0.6238, 0.6238, 0.6238], ["Ru", "4c", 0.25, 0.25, 0.25]], "relaxed_in": "r²SCAN", "starting_structure": "a calculated one from the Alexandria database"}, "ground_state": {"method": "r²SCAN", "program": "our DFT code", "energy_above_hull_meV_per_atom": 57, "magnetic_order": "ferromagnetic"}, "notes_on_the_results": {"notes": ["The remaining notes are on the crystal's structure and ground state.", "The ground state leaves out spin–orbit coupling, which is strong on Ru, and can change or remove the moments, and with them the order and any gap."]}, "run_times": {"this_property": ["Our DFT code, r²SCAN single point with Bader charges (6 atoms, 11×11×11 k-mesh, spin-polarised): 47 s on 4 vCPUs (Intel Xeon)."]}}